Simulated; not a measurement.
{"material": "amorphous SiO₂/largely crystalline HfO₂ with an oxide layer of Po, at 10.9×10¹⁴ cations/cm²", "family": "thinner and thicker dipole layers between amorphous silica and largely crystalline hafnia", "design": {"dopant": "Po", "codopant": null, "share": 50, "cations": 12}, "added_cations_1e14_per_cm2": {"Po": 10.88}, "method": "Learned potentials made this structure. NEP89 quenched the two films, and PET-MAD relaxed them, and then, with every mass set to 25 u, melted the middle of the stack at 5000 K, held it at 3200 K for 4.5 ps, cooled it to 1400 K in 9 ps and then to 100 K, and relaxed it. r²SCAN at 500 eV (PAW, Γ point, dipole correction) then relaxed it for up to 12 steps, towards 0.12 eV/Å. Atoms tagged 0 stayed where the potentials put them, and those tagged 2 moved as one body. The undoped stacks' and crystalline oxides' values were calculated beforehand in the DFT code, with the same PAW files. A threshold shift is the vacuum step of a blank, which is the same stack with a layer of HfO₂, less this stack's. The blank's layer has as many cations as this one. What HSE06 adds to the blank is taken from a blank with eight. No cell was tested for whether bonds still join the silica to the hafnia.", "check_against_measurements": "At this dose the method failed its check. With La, Al and Y, mean shifts from the blank were 0.37 V off, where predicting no shift gives 0.29, though the three came out in the measured order. From the stack with no layer, which wasn't the check's zero, they were 0.20 V off. The measured values were interpolated or scaled from other doses, and the other elements and quantities are unchecked at this one. No measured shift was compared for Po.", "limits": "There is no silicon channel, gate metal or fixed charge, and the layer was put at the interface by hand. The potentials have no explicit long-range electrostatics. PET-MAD's energies favour large dipoles more than r²SCAN's do, so it probably exaggerates differences between layers. The slab's free faces can set its gap. The melt's height is fixed by an assumed volume for each oxide, which the added thickness mostly repeats.", "note": "This is one small glass. Its step scatters from glass to glass by 0.6 to 1.2 V, depending on the layer, so only the mean of many is a prediction. A state's shares are as the DFT code divides it among the atoms, and another division would give other shares.", "zero_of_the_shifts": "The blank only adds HfO₂ to HfO₂, which should shift nothing, yet its vacuum step lies 0.41 ± 0.05 V from that of the stack with no layer, for an unknown cause. So the zero of these shifts is unsure by about that much, and those from the blank were mostly more negative than the measured ones.", "threshold_shift_of_all_cells_V": {"mean": -0.994, "standard_error": 0.062, "cells": 125, "mean_from_the_stack_with_no_layer": -0.578}, "r2SCAN": {"vacuum_step_hafnia_less_silica_eV": -1.279, "slab_gap_eV": 2.799, "highest_filled_state_shares": {"O": 0.85, "Si": 0.02, "Hf": 0.01, "Po": 0.12}, "lowest_empty_state_shares": {"O": 0.47, "Si": 0.0, "Hf": 0.09, "Po": 0.45}, "threshold_shift_V": -0.285, "largest_force_left_eV_per_angstrom": 0.396, "dopants": {"Po": {"effective_coordination_number": 4.54, "oxygen_bond_angstrom": 2.154, "share_of_its_oxygens_on_Si": 0.32, "share_of_its_oxygens_on_Hf": 0.59}}, "Si_O_Si_bridges": 39, "oxygens_on_one_Si": 18, "O_O_bonds": 0}, "structure_from_the_learned_potentials": {"cell_angstrom": [10.5, 10.5, 31.0], "elements": "O O O O O O Si O O O O O Si Si O O Si O O Si O O Si Si O O O Si O Si Si O O O O O Si O O O Si O O Si Si Si O Si Si Si Si Si O O Si Si O O O O O Si O O Si O O O O O O O Hf O Hf Hf O Hf Hf Hf O Hf O O O O O O O Hf Hf O Hf Hf O O O O Hf O O O Hf O O O O Hf O O O O O Hf O O O Hf Hf Hf O Hf O O O Hf Hf O O O O O O O O O O Hf Hf O O O Hf O O Po O Po O Po O O O O O Po Po O Po O O Po Po O O O Po O Po O O O O O O O O Po Po O", "tags": "110111010000111101000011111101010110011010100010111110011111100110000001211121212222122121212111212211212112111221112111122221221122122221211122111111111111111111111111111111111111", "positions_angstrom": [[6.878, 4.25, 10.84], [1.068, 3.884, 11.244], [5.738, 10.232, 6.17], [0.968, 7.471, 9.326], [5.176, 4.959, 16.64], [6.433, 1.79, 11.276], [6.43, 6.566, 7.398], [3.373, 0.255, 19.516], [1.25, 0.537, 7.283], [0.655, 1.933, 5.163], [3.642, 8.702, 6.608], [6.142, 5.999, 8.92], [8.842, 7.283, 11.881], [3.682, 6.34, 10.194], [10.058, 1.287, 8.949], [8.655, 6.334, 22.172], [0.728, 7.141, 7.799], [2.124, 2.283, 9.39], [9.621, 7.134, 5.252], [8.644, 1.46, 8.137], [10.139, 5.967, 7.557], [3.02, 0.403, 5.49], [3.663, 3.012, 13.125], [8.694, 0.291, 14.366], [3.617, 3.034, 11.479], [7.769, 2.431, 9.121], [6.068, 9.651, 11.026], [4.397, 6.349, 16.477], [0.461, 9.756, 5.057], [7.036, 9.47, 12.313], [0.999, 1.764, 8.32], [2.698, 9.854, 13.368], [2.16, 6.698, 7.147], [1.176, 9.194, 11.334], [8.961, 2.774, 11.581], [4.944, 6.432, 6.684], [1.363, 0.512, 5.666], [3.092, 4.877, 9.721], [1.269, 1.214, 12.059], [7.773, 0.113, 7.911], [2.399, 3.545, 10.448], [8.379, 9.39, 5.741], [10.373, 6.967, 11.561], [7.14, 9.61, 6.798], [4.124, 10.233, 6.547], [3.674, 7.267, 7.319], [6.927, 8.52, 15.937], [10.28, 2.947, 6.147], [1.17, 7.654, 10.897], [2.097, 10.382, 11.908], [3.63, 0.244, 14.377], [6.5, 5.75, 10.44], [2.811, 6.23, 16.629], [0.056, 8.493, 7.204], [9.87, 8.713, 5.751], [5.728, 8.464, 14.844], [4.243, 1.518, 13.579], [4.843, 9.826, 14.96], [5.056, 6.158, 11.097], [1.686, 3.399, 16.591], [9.85, 1.315, 14.003], [9.252, 5.818, 6.2], [8.962, 2.128, 6.685], [6.288, 8.389, 13.318], [7.604, 2.774, 10.74], [9.746, 4.379, 5.556], [3.961, 7.389, 8.914], [6.796, 8.162, 7.461], [7.65, 5.815, 6.606], [4.055, 0.388, 8.041], [0.745, 3.134, 7.463], [3.424, 10.478, 10.971], [5.147, 6.647, 24.412], [2.138, 9.487, 21.887], [3.398, 7.866, 21.82], [3.36, 0.649, 21.582], [5.146, 2.763, 25.886], [6.752, 9.345, 21.872], [3.397, 4.059, 25.516], [10.407, 5.518, 21.276], [1.647, 2.764, 25.888], [6.898, 9.31, 25.513], [10.397, 0.28, 24.127], [6.897, 2.81, 23.931], [8.911, 1.56, 18.511], [5.149, 8.015, 25.884], [5.147, 10.456, 25.938], [1.673, 1.432, 22.376], [3.395, 2.809, 23.931], [10.426, 2.321, 21.728], [3.397, 9.31, 25.513], [4.918, 7.436, 17.613], [6.895, 4.06, 25.516], [6.833, 6.019, 21.286], [0.616, 8.837, 19.545], [1.537, 5.208, 19.779], [3.397, 0.282, 24.124], [0.213, 0.603, 16.771], [8.645, 6.646, 24.414], [10.4, 8.06, 23.927], [6.849, 8.008, 20.42], [8.603, 1.758, 22.365], [10.397, 9.307, 25.515], [1.661, 6.722, 22.197], [3.398, 5.532, 24.126], [3.973, 4.09, 18.885], [5.079, 1.569, 22.308], [1.646, 6.646, 24.411], [8.622, 9.506, 22.3], [1.256, 4.006, 21.931], [0.85, 2.137, 18.777], [8.647, 8.015, 25.885], [8.646, 10.456, 25.943], [6.992, 0.982, 18.759], [5.294, 1.895, 17.808], [7.317, 3.196, 16.977], [10.398, 2.807, 23.934], [0.148, 2.765, 12.722], [3.804, 9.023, 18.541], [5.986, 4.074, 18.292], [2.399, 9.017, 17.217], [5.148, 1.396, 24.413], [3.398, 8.059, 23.929], [1.647, 5.205, 25.939], [5.146, 5.206, 25.94], [6.798, 2.454, 21.711], [1.647, 1.396, 24.415], [8.648, 2.765, 25.888], [6.786, 2.786, 19.714], [10.36, 0.439, 20.688], [8.643, 5.205, 25.942], [6.896, 5.532, 24.126], [6.829, 0.469, 20.688], [6.9, 8.06, 23.928], [1.646, 8.014, 25.882], [6.899, 0.284, 24.125], [1.648, 10.455, 25.941], [10.132, 10.371, 18.631], [10.396, 4.06, 25.517], [9.372, 9.334, 14.671], [5.166, 6.814, 22.238], [9.403, 3.865, 20.969], [8.649, 1.397, 24.417], [10.395, 5.532, 24.128], [8.467, 8.85, 11.841], [5.059, 0.686, 10.055], [9.867, 6.466, 19.558], [3.038, 4.463, 20.933], [4.67, 4.054, 13.876], [3.076, 2.203, 18.289], [3.018, 2.452, 20.435], [6.694, 5.629, 19.305], [2.683, 0.636, 15.613], [4.666, 9.509, 21.822], [2.601, 6.977, 11.237], [6.565, 5.161, 13.735], [1.485, 5.0, 15.11], [8.258, 9.698, 18.583], [9.14, 7.148, 15.34], [7.776, 6.621, 10.867], [10.316, 4.076, 14.375], [7.014, 8.019, 18.156], [0.045, 9.05, 21.611], [4.848, 7.08, 15.035], [7.466, 0.207, 13.277], [7.429, 5.65, 15.455], [10.252, 2.722, 17.101], [7.347, 3.289, 14.012], [1.124, 9.55, 15.646], [0.046, 5.559, 16.778], [8.539, 6.636, 13.345], [5.778, 9.673, 18.35], [6.066, 4.285, 21.709], [2.167, 3.237, 13.68], [0.566, 7.109, 14.651], [10.326, 8.545, 17.141], [3.352, 7.662, 19.85], [0.925, 6.884, 18.283], [6.376, 2.222, 15.476], [7.886, 0.861, 15.724]]}, "structure_after_r2SCAN": {"cell_angstrom": [10.5, 10.5, 31.0], "elements": "O O O O O O Si O O O O O Si Si O O Si O O Si O O Si Si O O O Si O Si Si O O O O O Si O O O Si O O Si Si Si O Si Si Si Si Si O O Si Si O O O O O Si O O Si O O O O O O O Hf O Hf Hf O Hf Hf Hf O Hf O O O O O O O Hf Hf O Hf Hf O O O O Hf O O O Hf O O O O Hf O O O O O Hf O O O Hf Hf Hf O Hf O O O Hf Hf O O O O O O O O O O Hf Hf O O O Hf O O Po O Po O Po O O O O O Po Po O Po O O Po Po O O O Po O Po O O O O O O O O Po Po O", "tags": "110111010000111101000011111101010110011010100010111110011111100110000001211121212222122121212111212211212112111221112111122221221122122221211122111111111111111111111111111111111111", "positions_angstrom": [[6.52, 4.051, 10.751], [0.842, 3.846, 11.206], [5.738, 10.232, 6.17], [0.902, 7.439, 9.347], [4.541, 4.845, 16.707], [6.167, 1.529, 10.972], [6.43, 6.566, 7.398], [2.494, 0.079, 19.456], [1.25, 0.537, 7.283], [0.655, 1.933, 5.163], [3.642, 8.702, 6.608], [6.142, 5.999, 8.92], [8.761, 6.989, 12.014], [3.592, 6.34, 10.2], [10.049, 1.293, 8.951], [7.733, 6.083, 22.15], [0.728, 7.141, 7.799], [2.084, 2.285, 9.421], [9.621, 7.134, 5.252], [8.644, 1.46, 8.137], [10.139, 5.967, 7.557], [3.02, 0.403, 5.49], [3.362, 3.032, 13.235], [8.322, 0.321, 14.321], [3.38, 3.119, 11.618], [7.705, 2.437, 9.028], [5.835, 9.143, 11.274], [3.74, 6.23, 16.589], [0.461, 9.756, 5.057], [6.798, 9.11, 12.551], [0.999, 1.764, 8.32], [2.349, 9.891, 13.482], [2.16, 6.698, 7.147], [1.04, 9.179, 11.34], [8.616, 2.643, 11.542], [4.944, 6.432, 6.684], [1.363, 0.512, 5.666], [2.942, 4.894, 9.767], [1.089, 1.216, 12.023], [7.773, 0.113, 7.911], [2.242, 3.55, 10.491], [8.379, 9.39, 5.741], [10.314, 6.891, 11.627], [7.14, 9.61, 6.798], [4.124, 10.233, 6.547], [3.674, 7.267, 7.319], [6.364, 8.418, 16.275], [10.28, 2.947, 6.147], [1.069, 7.633, 10.921], [1.926, 10.382, 11.953], [3.258, 0.238, 14.564], [6.388, 5.612, 10.426], [2.164, 6.014, 16.712], [0.056, 8.493, 7.204], [9.87, 8.713, 5.751], [5.27, 8.358, 15.082], [3.864, 1.543, 13.769], [4.545, 9.813, 14.958], [4.97, 6.112, 11.08], [0.974, 3.297, 16.612], [9.565, 1.191, 13.865], [9.252, 5.818, 6.2], [8.962, 2.128, 6.685], [6.108, 8.106, 13.679], [7.322, 2.63, 10.604], [9.746, 4.379, 5.556], [3.961, 7.389, 8.914], [6.796, 8.162, 7.461], [7.65, 5.815, 6.606], [4.055, 0.388, 8.041], [0.745, 3.134, 7.463], [3.316, 10.544, 11.116], [4.172, 6.428, 24.373], [1.194, 9.289, 21.9], [2.421, 7.658, 21.786], [2.405, 0.454, 21.535], [4.171, 2.544, 25.846], [5.786, 9.208, 21.948], [2.421, 3.84, 25.476], [9.492, 5.321, 21.209], [0.672, 2.544, 25.849], [5.923, 9.091, 25.474], [9.422, 0.061, 24.088], [5.921, 2.59, 23.892], [8.129, 1.343, 18.389], [4.174, 7.796, 25.844], [4.171, 10.236, 25.898], [0.709, 1.228, 22.324], [2.419, 2.589, 23.891], [9.489, 2.14, 21.668], [2.422, 9.09, 25.474], [4.214, 7.206, 17.845], [5.919, 3.84, 25.476], [5.872, 5.801, 21.355], [-0.116, 8.661, 19.543], [0.69, 5.002, 19.706], [2.422, 0.062, 24.084], [-0.374, 0.53, 16.841], [7.669, 6.426, 24.374], [9.425, 7.84, 23.888], [5.89, 7.796, 20.548], [7.669, 1.575, 22.324], [9.422, 9.088, 25.475], [0.668, 6.538, 22.14], [2.423, 5.313, 24.087], [3.224, 3.86, 18.915], [4.131, 1.303, 22.284], [0.671, 6.426, 24.372], [7.679, 9.262, 22.247], [0.338, 3.821, 21.892], [0.113, 2.111, 18.817], [7.672, 7.795, 25.845], [7.671, 10.237, 25.903], [6.193, 0.752, 18.806], [4.665, 1.754, 17.734], [6.746, 3.292, 17.012], [9.422, 2.588, 23.894], [-0.175, 2.676, 12.608], [3.04, 8.832, 18.596], [5.245, 3.894, 18.349], [1.747, 8.737, 17.181], [4.173, 1.177, 24.374], [2.423, 7.839, 23.889], [0.671, 4.986, 25.899], [4.171, 4.986, 25.901], [5.844, 2.236, 21.701], [0.671, 1.176, 24.376], [7.673, 2.545, 25.849], [6.064, 2.563, 19.724], [9.439, 0.252, 20.628], [7.668, 4.986, 25.902], [5.92, 5.312, 24.086], [5.902, 0.282, 20.726], [5.925, 7.841, 23.888], [0.671, 7.794, 25.843], [5.924, 0.064, 24.086], [0.672, 10.235, 25.902], [9.364, 10.141, 18.582], [9.42, 3.84, 25.478], [8.896, 9.378, 14.804], [4.134, 6.553, 22.218], [8.52, 3.674, 20.836], [7.673, 1.177, 24.377], [9.419, 5.312, 24.088], [8.256, 8.516, 12.134], [4.998, 0.106, 10.036], [9.071, 6.393, 19.537], [2.137, 4.234, 20.938], [4.426, 4.048, 13.96], [2.313, 2.033, 18.23], [2.184, 2.251, 20.428], [5.932, 5.44, 19.394], [2.359, 0.561, 15.834], [3.695, 9.257, 21.653], [2.546, 7.029, 11.246], [6.294, 5.12, 13.637], [0.926, 4.777, 15.156], [7.51, 9.474, 18.751], [8.687, 7.089, 15.432], [7.742, 6.295, 10.96], [9.882, 3.917, 14.215], [6.262, 7.81, 18.353], [-0.886, 8.882, 21.614], [4.194, 7.136, 15.259], [7.11, 0.04, 13.257], [6.754, 5.734, 15.422], [9.471, 2.481, 17.162], [7.051, 3.277, 14.022], [0.506, 9.38, 15.572], [-0.73, 5.599, 16.619], [8.467, 6.21, 13.415], [5.008, 9.479, 18.459], [5.044, 4.047, 21.631], [1.864, 3.282, 13.787], [0.149, 7.403, 14.791], [9.652, 8.467, 17.12], [2.338, 7.435, 19.798], [0.257, 6.799, 18.383], [5.956, 2.317, 15.464], [7.56, 1.05, 15.614]]}, "run_times": ["melt and quench of 2 cells with the learned potential PET-MAD, 64 runs (180 atoms): 2,282 to 5,614 s each on 4 vCPUs (AMD EPYC, Intel Xeon).", "r²SCAN relaxation, 125 runs (180 atoms): 620 to 2,383 s each on 16 vCPUs (AMD EPYC, Intel Xeon).", "HSE06 single point, 4 runs (180 atoms): 995 to 1,113 s each on 16 vCPUs (AMD EPYC)."]}